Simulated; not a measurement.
{"formula": "HfMnGa5", "space_group": "P4/mmm", "property": "orbital make-up of the electronic states", "method": {"name": "r²SCAN, with Löwdin's projections of the states", "program": "our DFT code", "known_error": "In our tests on 61 crystals, our DFT code and VASP agreed within 0.05 eV on a centre and 1 point on a share nine times in ten, but another choice of orbitals often changes a share by 10 to 60% of itself, and typically moves a centre by 0.1 eV, or by 0.3 for an early metal's d and 0.7 for a metal's p."}, "notes": ["Our DFT code projects the states on free atoms' orbitals, made orthogonal by Löwdin's method, and our own script averages over energy, so counts and shares are approximate.", "A shell's centre is the mean energy of the middle 80% of its filled states, over all its element's atoms, and its marks are the means around their 10% and 90% points. Its count includes its share of the bonds, so a formally empty shell has one too.", "Energies are from the Fermi level, and states are counted down to −12 eV, or −17 for Hf 5d, Ga 4s and Ga 4p. A shell may have gaps between its marks, so its centre is a mean and needn't be a level. Weight in a distant band can pull a mark far out, and the centre too.", "Densities of states are of both spins, and are converged to about 5%, except beside narrow peaks and in dips. Those at the Fermi level are averaged over about 0.1 eV, so beside a steep edge they take in its tail.", "The rest of the states lies in shells that aren't named, such as most elements' outer s, or in no orbital, as between the atoms. Most metals' empty p shells aren't projected on, so their neighbours' counts and shares take in part of that weight.", "These states are calculated without spin–orbit coupling, which would split Hf 5d.", "The remaining notes are on the crystal's structure and ground state.", "r²SCAN can give a metal moments that are too large, or that the real one lacks, and can choose the wrong order."], "structure": {"cell": {"a": 4.144, "c": 6.706}, "sites": [["Hf", "1a", 0, 0, 0], ["Mn", "1b", 0, 0, 0.5], ["Ga", "1c", 0.5, 0.5, 0], ["Ga", "4i", 0, 0.5, 0.3005]], "relaxed_in": "r²SCAN", "starting_structure": "a calculated one from the Alexandria database"}, "values": {"filled_shells": {"Hf 5d": {"electrons_per_atom": 3.3, "centre_eV": -3.01, "lower_mark_eV": -7.1, "upper_mark_eV": -0.6}, "Mn 3d": {"electrons_per_atom": 5.9, "centre_eV": -2.16, "lower_mark_eV": -4.1, "upper_mark_eV": -0.6}, "Ga 4s": {"electrons_per_atom": 1.1, "centre_eV": -6.8, "lower_mark_eV": -10.2, "upper_mark_eV": -2.6}, "Ga 4p": {"electrons_per_atom": 2.1, "centre_eV": -4.0, "lower_mark_eV": -8.8, "upper_mark_eV": -0.9}}, "states_at_the_fermi_level_per_eV_per_atom": 0.27, "mean_states_per_eV_per_atom_in_ranges_from_the_fermi_level": {"−1.5 to 0 eV": 0.48, "−0.3 to 0 eV": 0.35, "0 to 0.3 eV": 0.21, "0 to 1.5 eV": 0.42}, "shares_at_the_fermi_level_percent": {"Ga 4p": 36, "Mn 3d": 30, "Hf 5d": 24, "Ga 4s": 8, "the rest": 3}, "states_at_the_fermi_level_per_eV_per_atom_of_its_element": {"Hf 5d": 0.45, "Mn 3d": 0.56, "Ga 4s": 0.028, "Ga 4p": 0.13}}, "ground_state": {"method": "r²SCAN", "program": "our DFT code", "energy_above_hull_meV_per_atom": 37, "magnetic_order": "antiferromagnetic"}, "notes_on_the_results": {"notes": ["Within 1.5 eV of the Fermi level the density of states, per eV and atom and averaged over about 0.1 eV, is highest (0.75) at −0.70 eV. It stays above half of that from −1.48 to −0.23 eV. Within 1.5 eV of the Fermi level it is lowest (0.21) at +0.15 eV."]}, "run_times": {"this_property": ["Our DFT code, r²SCAN single point with density of states (14 atoms, 7×7×7 k-mesh, 12×12×12 k-mesh for the density of states, spin-polarised): 76 s on 16 vCPUs (AMD EPYC)."]}}